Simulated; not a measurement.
{"formula": "LiPbNpBr6", "space_group": "P-31c", "property": "magnetic ground state among collinear orders", "method": {"name": "r²SCAN+U (U = 1 eV on Np)", "program": "dft", "known_error": "Our tests don't give its error for the magnetic order of a compound of Np or Pu, and it can choose the wrong order, or give one to a crystal that really has none."}, "notes": ["The moments are spins alone, and a site's is that within a sphere whose radius is about 0.4 of its atom's shortest bond.", "The values with spin–orbit coupling rest on a further run, with no atom moved and the spins started along c. All the others leave it out. A small change in an actinide's spin doesn't show that the coupling matters little.", "The moments on neptunium are the spins alone, without the orbital moment, which opposes the spin and is usually as large or larger. The real moments on neptunium, and their order, may be quite different, or they may vanish.", "With spin–orbit coupling a gap in r²SCAN+U is usually too narrow, so it needn't be nearer the real one than the gap without."], "caution": "Some of these results are doubtful; see the notes after them.", "structure": {"cell": {"a": 7.178, "c": 13.328}, "sites": [["Li", "2c", "1/3", "2/3", 0.25], ["Pb", "2b", 0, 0, 0], ["Np", "2d", "2/3", "1/3", 0.25], ["Br", "12i", 0.0141, 0.3589, 0.1278]], "relaxed_in": "r²SCAN+U (U = 1 eV on Np)", "starting_structure": "a calculated one from the Alexandria database"}, "values": {"magnetic_order": "ferromagnetic", "kind_of_order_is_decided_in_this_method": false, "net_moment_μB_per_formula_unit": 4.0, "magnetisation_T": 0.16, "site_moments_μB": {"Np": 3.77}, "with_spin_orbit": {"sizes_of_spin_moments_μB": {"Np": 3.64}, "net_spin_moment_μB_per_formula_unit": 3.88}, "without_it_on_the_same_k_points": {"sizes_of_spin_moments_μB": {"Np": 3.77}, "net_spin_moment_μB_per_formula_unit": 4.0}, "list_of_orders": [{"order": "parallel spins", "energy_meV_per_magnetic_atom": 0}, {"order": "spins opposed in 2/3 of the Np–Np pairs at 7.18 Å and half at 7.85 Å", "energy_meV_per_magnetic_atom": 0.1}, {"order": "spins opposed in 2/3 of the Np–Np pairs at 7.18 Å and 2/3 at 7.85 Å", "energy_meV_per_magnetic_atom": 0.1}, {"order": "spins opposed in none of the Np–Np pairs at 7.18 Å and half at 7.85 Å", "energy_meV_per_magnetic_atom": 0.1}]}, "ground_state": {"method": "r²SCAN+U", "program": "dft", "energy_above_hull_meV_per_atom": 36}, "notes_on_the_results": {"notes": ["By their coarse meshes of k-points, the list's energies can be several meV off.", "The magnetic order is undecided, since the lowest states are too close to rank with confidence. One of them has opposed spins and no net moment, and the values are for another. The spins lie 7.2 Å or more apart and hardly couple, so they would be paramagnetic at all but the lowest temperatures.", "This is the lowest state found from six collinear starts. The list's distances and energies, per Np, are from rougher runs with fewer k-points, on the structure relaxed from parallel spins. The gap depends on the order: in r²SCAN+U and on the same k-points, another state, with opposed spins and no net moment, has a gap that is 0.06 eV wider. The list leaves out further states, from +0.1 up.", "The electrons with a U may settle in several states, and this is the lowest that a search found in this cell. A run that starts from free atoms' orbitals, with high parallel spins, ends instead in another insulating state. That lies 5 meV per atom above the lowest state that a search of the orbitals finds, with both on a starting guess that a learned potential had relaxed and DFT hadn't."]}}